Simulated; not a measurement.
{"formula": "Bi4MnS7", "space_group": "C2/m", "property": "altermagnetism and spin splitting", "method": {"name": "r²SCAN", "program": "dft", "known_error": "Its classing of a given order agreed with a second analysis for all 137 antiferromagnets in our tests, so it is as sure as the calculated order and structure."}, "notes": ["These values belong to the calculated collinear order, which may well not be the real one, and another order would have others.", "The values leave out spin–orbit coupling.", "The remaining notes are on the crystal's structure and ground state.", "A non-collinear magnetic order, of which none was calculated, may be lower.", "The ground state's two gaps alone don't show whether spin–orbit coupling has inverted the bands.", "Without spin–orbit coupling, the gap in r²SCAN of a compound of Pb, Bi or Po can be far wider than the real one, as it is in PbTe and Bi₂Te₃.", "With spin–orbit coupling a gap in r²SCAN is usually too narrow, unless the bands are inverted, so it needn't be nearer the real one than the gap without.", "r²SCAN can choose the wrong magnetic order, or give one to a crystal that really has none."], "values": {"is_altermagnet": false, "largest_spin_moment_within_a_sphere_μB": 4.3}, "structure": {"cell": {"a": 12.922, "b": 3.978, "c": 11.991, "beta": 104.76}, "sites": [["Bi", "4i", 0.1204, 0, 0.4257], ["Bi", "4i", 0.3198, 0, 0.1595], ["Mn", "2a", 0, 0, 0], ["S", "2d", 0, 0.5, 0.5], ["S", "4i", 0.0317, 0, 0.8051], ["S", "4i", 0.2566, 0, 0.6403], ["S", "4i", 0.3516, 0, 0.9524]], "relaxed_in": "r²SCAN", "starting_structure": "a measured one from the Crystallography Open Database"}, "ground_state": {"method": "r²SCAN", "program": "dft", "energy_above_hull_meV_per_atom": 7, "magnetic_order": "antiferromagnetic"}, "notes_on_the_results": {"notes": ["In the calculated order, spins are opposed in all of the Mn–Mn pairs at 3.98 Å. The real crystal's pattern can be another.", "It isn't an altermagnet, since a translation takes one spin's atoms to the other's, which makes the two spins' bands the same at every k-point. None of the orders that were searched is one."]}}